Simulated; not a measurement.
{"formula": "Cu2Sb", "space_group": "P4/nmm", "property": "phonon-limited electrical resistivity", "method": {"name": "Harmonic phonons and their coupling to the electrons by linear response in PBEsol, with spin–orbit coupling, and then the Boltzmann equation, whose result our own script scales to the converged plasma energy", "program": "dft", "known_error": "In our tests on 16 heavy metals it gave 0.6 to 1.3 times the measured resistivities, and typically 0.85 times."}, "notes": ["The mesh of phonons stands for a supercell 12 Å wide. The electrons' smearing of 0.4 eV, with which the phonons were calculated, can hide a weak charge-density wave. For the sums over the Fermi surface, the phonons and their coupling were interpolated onto a much denser mesh.", "The resistivity that is given without an axis is the inverse of the conductivity's mean over directions, the mean free path is a mean too, and the plasma energy a root mean square.", "The mean free path isn't scaled to the converged plasma energy, and its convergence with the mesh for the Fermi surface wasn't checked. With an eighth of the points on the mesh for the Fermi surface, the resistivity comes out within 1%, and the wire's differs by under 1%. The full mesh's density of states is within 3% of the converged one. The phonons' own mesh wasn't refined. At q = (0.5, 0, 0), q = (0.5, 0, 0.5), q = (0.5, 0.5, 0) and q = (0.5, 0.5, 0.5) in the reciprocal axes of the cell that is given, where a distortion would double the primitive cell, the phonons are merely interpolated, so an instability there could be missed.", "In our tests on 19 superconductors, which were without spin–orbit coupling, λ in PBEsol missed the value inferred from experiment by a factor of 1.4 on average.", "It's in PBEsol since we don't run r²SCAN's linear response with spin–orbit coupling."], "caution": "Some of these results are doubtful; see the notes after them.", "structure": {"origin_choice": 2, "cell": {"a": 3.999, "c": 6.057}, "sites": [["Cu", "2a", 0.75, 0.25, 0], ["Cu", "2c", 0.25, 0.25, 0.2654], ["Sb", "2c", 0.25, 0.25, 0.7016]], "relaxed_in": "r²SCAN", "starting_structure": "a measured one from the Crystallography Open Database"}, "values": {"resistivity_300K_microohm_cm": 9.5, "resistivity_by_axis_300K_microohm_cm": {"a": 8.9, "c": 11}, "resistivity_rise_300K_percent_per_K": 0.35, "resistivity_77K_microohm_cm": 1.8, "resistivity_of_8nm_wire_along_best_of_three_axes_300K_microohm_cm": 22, "current_weighted_mean_free_path_300K_nm": 13, "drude_lifetime_300K_fs": 12, "electronic_thermal_conductivity_by_wiedemann_franz_300K_W_per_m_K": 77, "plasma_energy_eV": 6.4, "plasma_energy_by_axis_eV": {"a": 6.8, "c": 5.7}, "root_mean_square_fermi_speed_1e6_m_per_s": 0.92, "states_of_both_spins_at_fermi_level_per_eV_per_atom": 0.29, "electron_phonon_coupling_lambda": 0.32, "transport_electron_phonon_coupling": 0.34, "phonon_energy_below_which_half_of_the_transport_coupling_lies_meV": 12, "phonon_energy_below_which_half_of_the_resistivity_at_77K_lies_meV": 11}, "ground_state": {"method": "r²SCAN", "program": "dft", "energy_above_hull_meV_per_atom": 31, "magnetic_order": "none"}, "notes_on_the_results": {"notes": ["The values aren't for the structure given, but for the one to which it relaxes again in PBEsol without spin–orbit coupling, where its volume is 2.4% smaller.", "In μΩ cm, the resistivity is 1207 times the transport coupling, λ_tr, over the square of the plasma energy in eV, times 0.98 for how fully 300 K excites the phonons, and times 0.98 for the rest: the current favours the states that scatter least, and the bands change within kT of the Fermi level. The rise with temperature and the value at 77 K are by Ziman's formula, which at 77 K lay 10 to 80% above the full Boltzmann equation in our tests.", "The wire is a square one along a, the best of three directions at right angles, whose walls scatter every electron diffusely. Wires in other directions may differ: in our two tests on cubic metals, they gave up to 7% more in NiAl, and about twice as much in ReO₃."]}, "run_times": {"this_property": ["PBEsol single point, 2 runs (6 atoms): 5 s (96 k-points) and 9 s (968 k-points) on 4 vCPUs (AMD EPYC).", "PBEsol relaxation (6 atoms, 384 k-points, 5 steps): 11 s on 4 vCPUs (AMD EPYC).", "PBEsol+SOC DFPT electron–phonon coupling with its ground state, Boltzmann resistivity and Eliashberg equations (6 atoms, 486 k-points, 18-point q-mesh, 9,216-point fine k- and q-mesh): 16 min on 60 vCPUs (Intel Xeon).", "Together these used 17 vCPU-hours."]}}